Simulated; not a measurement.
{"formula": "HfZr2Ni4Bi4", "space_group": "I-42m", "property": "band gap", "method": {"name": "HSE06, without phonons or spin–orbit coupling, but for the values that name the coupling", "program": "dft", "known_error": "In our tests on eight compounds of Cr, Fe, Co or Ni without moments, HSE06's gap was always wider than the measured one, by 0.5 to 2.3 eV, about as much as it lay above plain r²SCAN's."}, "notes": ["HSE06's band edges were sought on its k-mesh, at points where the ground state's bands lie at or near their edges, and where its own levels pointed to a narrower gap. So a place that symmetry doesn't fix is usually taken from those bands, and is only rough.", "The change that spin–orbit coupling makes to the gap is from HSE06 made self-consistent with it.", "Coordinates of k are in the reciprocal axes of the conventional cell."], "structure": {"cell": {"a": 6.195, "c": 12.219}, "sites": [["Hf", "2a", 0, 0, 0], ["Zr", "4d", 0, 0.5, 0.25], ["Ni", "8i", 0.2337, 0.2337, 0.1295], ["Bi", "4c", 0, 0.5, 0], ["Bi", "4e", 0, 0, 0.268]], "relaxed_in": "r²SCAN", "starting_structure": "a calculated one from the Open Quantum Materials Database"}, "values": {"band_gap_eV": 0.54, "gap_type": "indirect", "valence_top_at": "zone-boundary point k = (0.5, 0.5, 0)", "conduction_bottom_at": "zone-boundary point k = (0, 0, 1)", "least_direct_gap_eV": 1.24, "least_direct_gap_at": "near k = (0.33, 0, 1)", "band_gap_with_spin_orbit_eV": 0.53, "least_direct_gap_with_spin_orbit_eV": 1.01}, "ground_state": {"method": "r²SCAN", "program": "dft", "energy_above_hull_meV_per_atom": 0, "band_gap_eV": 0.5, "band_gap_with_spin_orbit_eV": 0.48, "magnetic_order": "none"}, "run_times": {"this_property": ["HSE06 single point with band energies, 2 runs (11 atoms): 21 s (16 k-points, bands at 1 k-point) and 95 s (75 k-points, bands at 9 k-points) on 16 vCPUs (AMD EPYC).", "HSE06+SOC single point with band energies (11 atoms, 16 k-points, bands at 1 k-point): 2.8 min on 16 vCPUs (AMD EPYC).", "Together these used 76 vCPU-minutes."]}}